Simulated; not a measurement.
{"formula": "GeAs4Se7", "space_group": "P-3m1", "property": "surface energy and band edges", "of": {"face": "(1 0 -1 4)", "termination": "Se, with Se at 0.08 Å and GeAs4Se3 at 0.33 Å beneath it as cut"}, "method": {"name": "r²SCAN+rVV10 on a slab, with HSE06 for the band edges that are marked so", "program": "dft", "known_error": "In our tests on ten faces, ionisation energies were on average 0.4 eV off in HSE06 and 0.8 in r²SCAN, and up to 1.1 and 1.7 too low (MgO), and seven faces' affinities 0.3 and 0.4 eV off on average, and up to 0.9 and 1.2; the surface energy is untested."}, "notes": ["Layers, chains or molecules can stay where the learned potential left them, with forces under the limit, so the outer atoms' moves are unsure.", "The cut breaks 8.2 As–Se (2.62 to 2.82 Å) and 2.1 Ge–Se (2.75 Å) bonds per nm², for the two new faces together.", "The slab is bare and stoichiometric. A learned potential (PET-OMat) chose its cut and starting positions, from which r²SCAN+rVV10 relaxed it, with its middle held. A reconstruction may have been missed."], "caution": "Some of these results are doubtful; see the notes after them.", "values": {"surface_energy_J_per_m2": 0.31, "ionisation_energy_eV": 4.86, "electron_affinity_eV": 4.34, "ionisation_energy_hse06_eV": 4.95, "electron_affinity_hse06_eV": 4.21, "gap_at_face_eV": 0.53, "tensile_surface_stress_averaged_over_directions_N_per_m": -0.1, "outer_atoms_move_out_from_slab_middle_A": {"Se": -0.13}}, "structure": {"cell": {"a": 3.799, "c": 21.958}, "sites": [["Ge", "1a", 0, 0, 0], ["As", "2d", "1/3", "2/3", 0.1562], ["As", "2d", "1/3", "2/3", 0.4207], ["Se", "1b", 0, 0, 0.5], ["Se", "2c", 0, 0, 0.2211], ["Se", "2d", "1/3", "2/3", 0.6451], ["Se", "2d", "1/3", "2/3", 0.9245]], "relaxed_in": "r²SCAN+rVV10", "starting_structure": "a calculated one from the Alexandria database", "slab": {"atoms": 72, "thickness_A": 16.9, "surface_cell": {"a": 3.8, "b": 25.6, "gamma": 90.0}}}, "ground_state": {"method": "r²SCAN+rVV10", "program": "dft", "energy_above_hull_meV_per_atom": 59, "magnetic_order": "none"}, "notes_on_the_results": {"notes": ["Relaxed in a learned potential, the crystal itself gains a little by distorting, which may have lowered this surface energy by up to 0.03 J/m².", "The surface stress isn't converged with thickness: a thinner slab gives -0.6 N/m.", "The remaining notes are on the crystal's structure and ground state.", "At its size, the gap in r²SCAN+rVV10 is typically 20 to 40% too narrow, by our tests, and can be under half the real one."]}, "run_times": {"this_property": ["The learned potential PET-OMat, first guess at the structure, which DFT may not use (12 atoms): 9 s on 4 vCPUs (AMD EPYC).", "The learned potential PET-OMat, screening and relaxations of candidate slabs, 3 runs (at most 128 atoms): from 1.9 min (1 face) to 6.7 min (14 faces) on 16 vCPUs (AMD EPYC), summing to 11 min.", "r²SCAN+rVV10 single point, 11 runs: from 14 s (24 atoms, 64 k-points, cell with vacuum) to 4.5 min (144 atoms, 8 k-points, cell with vacuum) on 16 vCPUs, summing to 14 min.", "r²SCAN+rVV10 single point, 5 runs (12 atoms): from 9 s (25 k-points, cell with vacuum) to 34 s (192 k-points) on 4 vCPUs (AMD EPYC), summing to 1.7 min.", "r²SCAN+rVV10 relaxation in a fixed cell, 8 runs (cell with vacuum): from 12 s (12 atoms, 36 k-points, 4 steps) to 3.3 min (144 atoms, 3 k-points, 7 steps) on 16 vCPUs (AMD EPYC), summing to 9.6 min.", "r²SCAN+rVV10 single point with band energies, 4 runs (cell with vacuum): from 19 s (24 atoms, 64 k-points, bands at 16 k-points) to 11 min (144 atoms, 8 k-points, bands at 10 k-points) on 16 vCPUs (AMD EPYC), summing to 17 min.", "r²SCAN+rVV10 single point with band energies, 2 runs (12 atoms, bands at 1 k-point): 9 s (98 k-points) and 10 s (144 k-points) on 4 vCPUs (AMD EPYC).", "HSE06 single point with band energies (12 atoms, 98 k-points, bands at 5 k-points): 66 s on 16 vCPUs (AMD EPYC).", "HSE06 single point, 3 runs (cell with vacuum): from 25 s (12 atoms, 25 k-points) to 3.6 min (48 atoms, 5 k-points) on 16 vCPUs (AMD EPYC), summing to 7.2 min.", "Together these used 16 vCPU-hours.", "These runs were for 4 cuts of its faces together."]}}